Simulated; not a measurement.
{"subject": "A step of wet etching: the Si–Si bond of Si(OSiH₃)₃–SiH₃, attacked in water by OH⁻, with 3 further water molecules", "context": "The cluster is a free molecule that stands for one site of silicon under its native oxide, with no lattice to hold it. The etchant is met in TMAH, KOH and ammonia baths. Clusters and etchants are crossed systematically, so this needn't be a workable etch, and one step's rate isn't a film's etch rate.", "cluster_smiles": "[SiH3]O[Si:1](O[SiH3])(O[SiH3])[SiH3:2]", "etchant_smiles": "[OH-:3]", "numbered_atoms": "1 is the centre, 2 leaves it, and 3 or an atom like it attacks. Protons on N, O, S and halogens are free to move, so the names are of the starting forms.", "total_charge": -1, "method": {"search": "A learned potential (OrbMol-v2), with a correction for the solvent that we fitted to DFT, searched at random for the complexes, intermediates and saddles, with protons passing directly or by way of the other molecules. It kept only paths on which the named etchant breaks the named bond, though a water may bind the centre too, and which leave the cluster's other bonds whole. So an attack by another of the molecules, on another bond or on a capping group may be faster. Most of that search ran on a quicker network that we taught to copy the potential, which then refined the lowest. All structures are closed shells, so no path by way of radicals, or of the solid's own electrons and holes, was searched.", "structures_and_vibrations": "B3LYP-D4 in PySCF, in a C-PCM continuum of water with SMD's radii (but at least 2 Å for metals), then converged the lowest candidates, followed each saddle downhill to both its ends by relaxations in short steps, and gave the vibrations, by differences of its forces. Its basis is def2-SVP on H to F, and def2-TZVP on heavier atoms without the main groups' f functions, with diffuse functions on N, chalcogens and halogens. Every structure, vibration and energy here is from DFT or beyond. ", "energies": "Final energies are single points by PySCF, in the def2-TZVPD basis with density fitting, in SMD's continuum of water at 25 °C, with SMD18's radii for Br and I and at least 2 Å for each metal. Elements past Kr have def2's scalar-relativistic core potentials, and there is no other relativity, no spin–orbit coupling and no counterpoise correction. The second continuum is C-PCM, with 1.2 times the van der Waals radii (1.32 Å for H, and at least 2.4 Å for metals) and no surface tensions. The values in a vacuum are on the same structures. There most ions with two or more negative charges don't bind their last electrons, which only the basis holds in. CCSD(T) is a composite estimate of its basis limit in a vacuum, with ωB97M-V's solvation energy added: Hartree–Fock in quadruple zeta, MP2's correlation extrapolated from triple and quadruple zeta (both by PySCF), and Psi4's DLPNO-CCSD(T) less its local MP2 in triple zeta, with its normal cut-offs, but for a tight one on pairs and looser ones on triples. The bases are jun-cc-pV(n+d)Z for H, B to F and Al to Cl, cc-pwCVnZ for the d block, and aug-cc-pwCVnZ less its highest diffuse shell for the heavier p block, with core potentials from Cu on. The d block's outer cores and the heavier p block's d shells are correlated, and other cores are frozen. On 14 small reactions of ours, the local approximation was 0.014 eV (0.6% of their mean size) from canonical CCSD(T) on average, and at most 0.04 eV (3%), and bound every complex a little too weakly.", "charges_and_bond_orders": "Charges, Wiberg's bond orders (both in intrinsic atomic orbitals) and frontier levels are ωB97M-V's in SMD. Atoms are numbered by their lines in that point's own structure, and angles are in degrees.", "free_energies": "A free energy adds to each method's energy the zero-point and thermal terms of a rigid rotor and harmonic oscillator, with Grimme's free-rotor entropy for soft modes, at 1 mol/L. Each state is the lowest arrangement that was found for it, with no symmetry number or entropy of conformers, so values are for one bond. Changes of conformer and of hydrogen bonds, the moves of protons away from an intermediate's centre or within the reactants' and products' complexes, and a metal's uptake of water are all taken to be fast.", "barriers_and_rates": "The barrier is the largest rise in free energy along the path, from the separate reactants, their complex, or any intermediate that is reached before that rise's top. B3LYP-D4, with estimated thermal terms, judges which minima off the path are so reached. But where such a minimum seemed deep enough to raise the barrier, and its way in lay within about 30 kJ/mol of that top, ωB97M-V at 25 °C settles it for all methods. Every method's barrier is along the path that is lowest by ωB97M-V, which needn't be its own lowest. Rates are Eyring's, with no tunnelling or recrossing. The continuum is that of pure water at 25 °C at every temperature, which is a rough stand-in for a hot or concentrated bath, and its own entropy is counted in the energy. Bringing molecules together costs a gas's entropy here, so a barrier from the separate reactants probably grows too fast with temperature, by roughly 15 kJ/mol in 100 K, and these rates give no reliable activation energy."}, "known_errors": "These calculations missed their check against measurements, in every method. On 31 measured rates of molecules in water, ωB97M-V's barriers are 13 kJ/mol (17%) off on average, which is over a hundredfold in rate. It orders 49 of 53 clearly different pairs of molecules' rates rightly, but its differences are about as far off as the measured ones are large. Against 19 etch rates of Si, Ge and their compounds, each taken as one site's barrier, it's 27 kJ/mol (30%) off, and orders only 16 of 21 clear pairs rightly, so it doesn't predict selectivities. Its 22 activation energies are 30 kJ/mol (51%) too low on average. No molecule tested an oxidation, fluoride's attack on Si, or any bond of Si or Ge but Si–O, and nothing tested HfO₂, ZrO₂, a low-k film or any III–V compound but AlN. For Si–Si and Si–H bonds, ωB97M-V's barriers are 4 kJ/mol (5%) off on average against five etch rates of silicon, in baths with no oxidant. Water's own path also runs in such a bath, so a barrier above water's doesn't mean that this etchant slows the step. In our own tests, three new searches in place of the one, with an earlier and less thorough way of following them up, moved 102 barriers by 4 kJ/mol (6%) on average, 13 of them by over 10, and by at most 26. Converging and vibrating the structures again in a triple-zeta basis on every atom moved 21 smaller cases' barriers by 1.2 kJ/mol (1.4%) on average, and by at most 4. The forces leave out the grid's response. Adding it, on a finer grid, moved 34 structures' free energies by 0.3 kJ/mol on average (0.4% of a typical barrier), and by at most 3.", "separate_reactants": {"about": "The zero of every level is the cluster alone at 1 mol/L, and the etchant together with its waters at 1 mol/L, each in the continuum.", "cluster": {"centre": "Si3", "centre's_charge": 1.52, "centre's_neighbours": [{"atoms": "Si3–Si4", "group": "SiH₃, which leaves", "length_ang": 2.328, "bond_order": 0.92, "charge": 0.35}, {"atoms": "Si3–O2", "group": "O(Si)", "length_ang": 1.635, "bond_order": 0.73, "charge": -1.01, "hydrogen_bonds_accepted": 0, "angle_from_the_leaving_atom": 110}, {"atoms": "Si3–O5", "group": "O(Si)", "length_ang": 1.635, "bond_order": 0.73, "charge": -1.01, "hydrogen_bonds_accepted": 0, "angle_from_the_leaving_atom": 110}, {"atoms": "Si3–O7", "group": "O(Si)", "length_ang": 1.635, "bond_order": 0.73, "charge": -1.01, "hydrogen_bonds_accepted": 0, "angle_from_the_leaving_atom": 110}], "highest_filled_eV": -10.285, "lowest_empty_eV": 0.799, "imaginary_modes_counted_as_real_per_cm": ["11i"]}, "etchant_with_its_waters": {"molecules": "OH⁻ + 3 H₂O", "highest_filled_eV": -9.85}}, "mechanism": "associative: the centre takes a new group, and the bond breaks afterwards", "lowest_path_found": [{"point": "the reactants' complex", "molecules": "Si₅H₁₂O₃ + OH⁻ + 3 H₂O", "free_energy_at_25_C_kJ_per_mol": {"ωB97M-V": 42.5, "PBE0-D3(BJ)": 45.0, "r²SCAN-D4": 38.3, "LC-ωPBE-D3(BJ)": 45.8, "ωB97M-V in C-PCM": 48.0}, "energy_without_thermal_terms_by_ωB97M-V_kJ_per_mol": -26.9, "centre": "Si3", "centre's_charge": 1.53, "centre's_neighbours": [{"atoms": "Si3–Si8", "group": "SiH₃, which leaves", "length_ang": 2.335, "bond_order": 0.9, "charge": 0.31}, {"atoms": "Si3–O2", "group": "O(Si)", "length_ang": 1.642, "bond_order": 0.71, "charge": -1.0, "hydrogen_bonds_accepted": 1, "angle_from_the_leaving_atom": 111}, {"atoms": "Si3–O4", "group": "O(Si)", "length_ang": 1.635, "bond_order": 0.73, "charge": -1.0, "hydrogen_bonds_accepted": 1, "angle_from_the_leaving_atom": 111}, {"atoms": "Si3–O6", "group": "O(Si)", "length_ang": 1.618, "bond_order": 0.75, "charge": -1.0, "hydrogen_bonds_accepted": 0, "angle_from_the_leaving_atom": 111}], "imaginary_modes_counted_as_real_per_cm": ["9i"]}, {"point": "saddle 1", "what": "Between the two ends of its descents, Si3–O10 forms and H26 moves from O10 to O12.", "unstable_mode_per_cm": "824i", "that_mode_mostly_changes": ["O10–H26", "O12–H26"], "free_energy_at_25_C_kJ_per_mol": {"ωB97M-V": 42.5, "PBE0-D3(BJ)": 47.1, "r²SCAN-D4": 36.2, "LC-ωPBE-D3(BJ)": 49.2, "ωB97M-V in C-PCM": 43.2}, "energy_without_thermal_terms_by_ωB97M-V_kJ_per_mol": -25.7, "centre": "Si3", "centre's_charge": 1.51, "centre's_neighbours": [{"atoms": "Si3–Si8", "group": "SiH₃, which leaves", "length_ang": 2.323, "bond_order": 0.91, "charge": 0.35}, {"atoms": "Si3–O2", "group": "O(Si)", "length_ang": 1.638, "bond_order": 0.72, "charge": -1.0, "hydrogen_bonds_accepted": 0, "angle_from_the_leaving_atom": 115}, {"atoms": "Si3–O4", "group": "O(Si)", "length_ang": 1.656, "bond_order": 0.69, "charge": -1.02, "hydrogen_bonds_accepted": 0, "angle_from_the_leaving_atom": 108}, {"atoms": "Si3–O6", "group": "O(Si)", "length_ang": 1.637, "bond_order": 0.73, "charge": -1.0, "hydrogen_bonds_accepted": 0, "angle_from_the_leaving_atom": 113}, {"atoms": "Si3–O10", "group": "OH", "length_ang": 2.863, "bond_order": 0.06, "charge": -0.86, "hydrogen_bonds_accepted": 2, "angle_from_the_leaving_atom": 69}], "other_changing_bonds": [{"atoms": "O10–H26", "length_ang": 1.223, "bond_order": 0.43}, {"atoms": "O12–H26", "length_ang": 1.207, "bond_order": 0.44}]}, {"point": "intermediate 1", "what": "an adduct", "molecules": "Si₅H₁₃O₄⁻ + 3 H₂O", "free_energy_at_25_C_kJ_per_mol": {"ωB97M-V": 1.7, "PBE0-D3(BJ)": 10.9, "r²SCAN-D4": 4.3, "LC-ωPBE-D3(BJ)": 10.0, "ωB97M-V in C-PCM": -2.9}, "energy_without_thermal_terms_by_ωB97M-V_kJ_per_mol": -86.8, "centre": "Si3", "centre's_charge": 1.51, "centre's_neighbours": [{"atoms": "Si3–Si8", "group": "SiH₃, which leaves", "length_ang": 2.35, "bond_order": 0.86, "charge": 0.26}, {"atoms": "Si3–O2", "group": "O(Si)", "length_ang": 1.775, "bond_order": 0.52, "charge": -1.03, "hydrogen_bonds_accepted": 0, "angle_from_the_leaving_atom": 87}, {"atoms": "Si3–O4", "group": "O(Si)", "length_ang": 1.818, "bond_order": 0.48, "charge": -1.01, "hydrogen_bonds_accepted": 1, "angle_from_the_leaving_atom": 92}, {"atoms": "Si3–O6", "group": "O(Si)", "length_ang": 1.69, "bond_order": 0.65, "charge": -1.0, "hydrogen_bonds_accepted": 0, "angle_from_the_leaving_atom": 119}, {"atoms": "Si3–O9", "group": "OH", "length_ang": 1.698, "bond_order": 0.67, "charge": -0.87, "hydrogen_bonds_accepted": 1, "angle_from_the_leaving_atom": 123}]}, {"point": "saddle 2", "what": "Between the two ends of its descents, Si3–Si8 breaks.", "unstable_mode_per_cm": "155i", "that_mode_mostly_changes": ["Si3–Si8"], "free_energy_at_25_C_kJ_per_mol": {"ωB97M-V": 25.3, "PBE0-D3(BJ)": 37.0, "r²SCAN-D4": 32.7, "LC-ωPBE-D3(BJ)": 47.1, "ωB97M-V in C-PCM": 20.9}, "energy_without_thermal_terms_by_ωB97M-V_kJ_per_mol": -53.1, "centre": "Si3", "centre's_charge": 1.8, "centre's_neighbours": [{"atoms": "Si3–Si8", "group": "SiH₃, which leaves", "length_ang": 2.987, "bond_order": 0.32, "charge": -0.17}, {"atoms": "Si3–O2", "group": "O(Si)", "length_ang": 1.641, "bond_order": 0.71, "charge": -1.0, "hydrogen_bonds_accepted": 0, "angle_from_the_leaving_atom": 87}, {"atoms": "Si3–O4", "group": "O(Si)", "length_ang": 1.677, "bond_order": 0.63, "charge": -1.02, "hydrogen_bonds_accepted": 0, "angle_from_the_leaving_atom": 173}, {"atoms": "Si3–O6", "group": "O(Si)", "length_ang": 1.644, "bond_order": 0.7, "charge": -1.0, "hydrogen_bonds_accepted": 0, "angle_from_the_leaving_atom": 76}, {"atoms": "Si3–O9", "group": "OH", "length_ang": 1.67, "bond_order": 0.69, "charge": -0.85, "hydrogen_bonds_accepted": 2, "angle_from_the_leaving_atom": 83}]}, {"point": "intermediate 2", "what": "an intermediate with the bond broken and a new group on the centre", "molecules": "Si₄H₁₀O₄ + SiH₃⁻ + 3 H₂O", "free_energy_at_25_C_kJ_per_mol": {"ωB97M-V": -16.4, "PBE0-D3(BJ)": -6.6, "r²SCAN-D4": -13.3, "LC-ωPBE-D3(BJ)": 5.5, "ωB97M-V in C-PCM": -20.1}, "energy_without_thermal_terms_by_ωB97M-V_kJ_per_mol": -85.3, "centre": "Si3", "centre's_charge": 1.92, "centre's_neighbours": [{"atoms": "Si3–Si8", "group": "SiH₃, which leaves", "length_ang": 3.962, "bond_order": 0, "charge": -0.26}, {"atoms": "Si3–O2", "group": "O(Si)", "length_ang": 1.629, "bond_order": 0.72, "charge": -1.0, "hydrogen_bonds_accepted": 1, "angle_from_the_leaving_atom": 159}, {"atoms": "Si3–O4", "group": "O(Si)", "length_ang": 1.622, "bond_order": 0.73, "charge": -1.01, "hydrogen_bonds_accepted": 0, "angle_from_the_leaving_atom": 85}, {"atoms": "Si3–O6", "group": "O(Si)", "length_ang": 1.621, "bond_order": 0.73, "charge": -1.01, "hydrogen_bonds_accepted": 0, "angle_from_the_leaving_atom": 81}, {"atoms": "Si3–O9", "group": "OH", "length_ang": 1.629, "bond_order": 0.76, "charge": -0.91, "hydrogen_bonds_accepted": 1, "angle_from_the_leaving_atom": 51}]}, {"point": "saddle 3", "what": "Between the two ends of its descents, H25 moves from O9 to Si8.", "unstable_mode_per_cm": "686i", "that_mode_mostly_changes": ["Si8–H25", "O9–H25"], "free_energy_at_25_C_kJ_per_mol": {"ωB97M-V": -17.4, "PBE0-D3(BJ)": -10.4, "r²SCAN-D4": -21.8, "LC-ωPBE-D3(BJ)": 2.0, "ωB97M-V in C-PCM": -22.7}, "energy_without_thermal_terms_by_ωB97M-V_kJ_per_mol": -79.2, "note": "By ωB97M-V, with the thermal terms, it lies under a neighbouring minimum, and so is no barrier from that side.", "centre": "Si3", "centre's_charge": 1.92, "centre's_neighbours": [{"atoms": "Si3–Si8", "group": "SiH₃, which leaves", "length_ang": 3.969, "bond_order": 0, "charge": -0.12}, {"atoms": "Si3–O2", "group": "O(Si)", "length_ang": 1.624, "bond_order": 0.73, "charge": -1.01, "hydrogen_bonds_accepted": 0, "angle_from_the_leaving_atom": 157}, {"atoms": "Si3–O4", "group": "O(Si)", "length_ang": 1.627, "bond_order": 0.72, "charge": -1.01, "hydrogen_bonds_accepted": 0, "angle_from_the_leaving_atom": 84}, {"atoms": "Si3–O6", "group": "O(Si)", "length_ang": 1.63, "bond_order": 0.71, "charge": -1.01, "hydrogen_bonds_accepted": 0, "angle_from_the_leaving_atom": 86}, {"atoms": "Si3–O9", "group": "OH", "length_ang": 1.622, "bond_order": 0.77, "charge": -0.93, "hydrogen_bonds_accepted": 2, "angle_from_the_leaving_atom": 47}], "other_changing_bonds": [{"atoms": "Si8–H25", "length_ang": 1.951, "bond_order": 0.42}, {"atoms": "O9–H25", "length_ang": 1.145, "bond_order": 0.48}]}, {"point": "the products' complex", "molecules": "Si₄H₉O₄⁻ + SiH₄ + 3 H₂O", "free_energy_at_25_C_kJ_per_mol": {"ωB97M-V": -133.2, "PBE0-D3(BJ)": -109.7, "r²SCAN-D4": -125.6, "LC-ωPBE-D3(BJ)": -118.6, "ωB97M-V in C-PCM": -130.0}, "energy_without_thermal_terms_by_ωB97M-V_kJ_per_mol": -195.8, "centre": "Si3", "centre's_charge": 1.87, "centre's_neighbours": [{"atoms": "Si3–Si8", "group": "SiH₄, which leaves", "length_ang": 4.141, "bond_order": 0, "charge": 0.57}, {"atoms": "Si3–O2", "group": "O(Si)", "length_ang": 1.649, "bond_order": 0.68, "charge": -1.02, "hydrogen_bonds_accepted": 0}, {"atoms": "Si3–O4", "group": "O(Si)", "length_ang": 1.639, "bond_order": 0.7, "charge": -1.01, "hydrogen_bonds_accepted": 0}, {"atoms": "Si3–O6", "group": "O(Si)", "length_ang": 1.644, "bond_order": 0.69, "charge": -1.01, "hydrogen_bonds_accepted": 0}, {"atoms": "Si3–O9", "group": "O", "length_ang": 1.585, "bond_order": 0.93, "charge": -1.04, "hydrogen_bonds_accepted": 3}]}], "barrier": {"at_25_C_kJ_per_mol": {"ωB97M-V": 42.5, "PBE0-D3(BJ)": 47.1, "r²SCAN-D4": 38.3, "LC-ωPBE-D3(BJ)": 49.2, "ωB97M-V in C-PCM": 48.0}, "range_over_the_methods_kJ_per_mol": 10.9, "that_range_as_percent_of_ωB97M-V's_barrier": 26, "by_ωB97M-V_it_runs": "from the separate reactants to saddle 1", "its_parts_by_ωB97M-V_kJ_per_mol": {"energy_in_a_vacuum": -77.0, "the_continuum": 51.2, "zero_point_energy": 5.1, "thermal_enthalpy": -4.1, "minus_T_times_entropy": 67.3}, "the_same_rise_by_the_structures'_B3LYP-D4_kJ_per_mol": 49.1}, "rates": [{"celsius": 25, "barrier_by_ωB97M-V_kJ_per_mol": 42.5, "log10_of_the_rate_per_second_with_1_mol_per_L_of_etchant": {"ωB97M-V": 5.3, "PBE0-D3(BJ)": 4.5, "r²SCAN-D4": 6.1, "LC-ωPBE-D3(BJ)": 4.2, "ωB97M-V in C-PCM": 4.4}, "log10_of_the_dilute_rate_constant_from_the_separate_reactants_by_ωB97M-V_L_per_mol_s": 5.3}, {"celsius": 80, "barrier_by_ωB97M-V_kJ_per_mol": 54.3, "log10_of_the_rate_per_second_with_1_mol_per_L_of_etchant": {"ωB97M-V": 4.8, "PBE0-D3(BJ)": 4.2, "r²SCAN-D4": 5.6, "LC-ωPBE-D3(BJ)": 3.9, "ωB97M-V in C-PCM": 4.2}}], "net_reaction": {"about": "That bond's reaction with the neutral reagent, between separate molecules in the continuum with no explicit water, each at 1 mol/L but for water, which is pure. Against eight measured equilibria, ωB97M-V's net reactions are 28 kJ/mol (109%) too favourable for the four in which HF replaces a borate's OH, and 6 (47%) off on average for the rest.", "smiles": "O + [SiH3]O[Si]([SiH3])(O[SiH3])O[SiH3] >> O[Si](O[SiH3])(O[SiH3])O[SiH3] + [SiH4]", "free_energy_at_25_C_kJ_per_mol": {"ωB97M-V": -125.1, "PBE0-D3(BJ)": -105.1, "r²SCAN-D4": -121.0, "LC-ωPBE-D3(BJ)": -110.3, "CCSD(T)": -121.0, "ωB97M-V in C-PCM": -129.7}, "energy_without_thermal_terms_by_ωB97M-V_kJ_per_mol": -111.5}, "starts_in_the_search": 8262, "series": ["Si–SiH₃, with SiH₃ or OSiH₃ on the centre, in which what changes is the number of OSiH₃ groups on the centre", "Si(OSiH₃)₃–SiH₃ with each etchant"], "structures_ang": {"the separate cluster": ["Si -0.172 -2.527 1.183", "O -0.719 -0.987 0.946", "Si -0.663 0.333 -0.017", "Si -2.732 1.400 -0.045", "O -0.246 -0.140 -1.525", "Si 0.985 -0.308 -2.612", "O 0.492 1.341 0.549", "Si 1.853 1.470 1.474", "H -1.317 -3.462 1.093", "H 0.439 -2.609 2.529", "H 0.837 -2.865 0.150", "H -2.665 2.615 -0.897", "H -3.118 1.797 1.334", "H -3.767 0.484 -0.592", "H 2.266 0.104 -1.988", "H 0.702 0.543 -3.791", "H 1.062 -1.728 -3.026", "H 2.901 2.148 0.678", "H 2.318 0.120 1.874", "H 1.544 2.272 2.681"], "the reactants' complex": ["Si 1.928 -2.213 0.103", "O 1.153 -0.799 0.486", "Si -0.199 -0.201 1.200", "O -0.068 1.429 1.187", "Si 0.906 2.698 1.620", "O -1.499 -0.574 0.312", "Si -2.617 -1.451 -0.511", "Si -0.410 -1.018 3.378", "O -0.258 1.197 -2.715", "O -1.865 2.437 -1.066", "O 0.058 -1.386 -2.934", "O 2.038 1.365 -1.454", "H 2.761 -2.630 1.256", "H 2.786 -1.955 -1.073", "H 0.934 -3.268 -0.199", "H 0.747 3.768 0.615", "H 0.473 3.189 2.949", "H 2.316 2.253 1.694", "H -2.106 -2.819 -0.757", "H -2.916 -0.781 -1.794", "H -3.850 -1.526 0.308", "H -1.700 -0.580 3.971", "H 0.705 -0.516 4.222", "H -0.367 -2.504 3.360", "H -0.212 1.622 -3.583", "H -1.258 1.971 -1.734", "H -1.513 2.151 -0.208", "H -0.069 -0.378 -2.868", "H 1.011 -1.504 -3.045", "H 1.930 0.695 -0.761", "H 1.160 1.329 -1.960"], "saddle 1": ["Si -0.681 -2.162 1.994", "O -0.757 -0.544 1.705", "Si 0.020 0.731 1.030", "O -0.593 2.034 1.847", "Si -1.795 2.393 2.911", "O -0.437 0.943 -0.527", "Si -1.659 1.527 -1.461", "Si 2.326 0.721 1.310", "O 0.350 -0.839 -4.096", "O 1.224 -1.472 -0.348", "O -0.867 -2.210 -1.903", "O 2.317 -0.663 -2.360", "H -1.197 -2.946 0.852", "H -1.556 -2.413 3.167", "H 0.695 -2.591 2.337", "H -3.118 2.037 2.341", "H -1.748 3.850 3.173", "H -1.602 1.655 4.184", "H -2.015 2.903 -1.035", "H -1.192 1.549 -2.866", "H -2.856 0.660 -1.346", "H 3.055 0.896 0.031", "H 2.788 -0.512 1.994", "H 2.720 1.866 2.186", "H 1.125 -0.699 -3.460", "H 1.805 -1.053 -1.339", "H 1.785 -2.162 0.031", "H -0.136 -1.995 -1.262", "H -0.572 -1.771 -2.728", "H 2.639 0.232 -2.180", "H -0.065 0.032 -4.182"], "intermediate 1": ["Si 1.799 0.023 -2.882", "O 0.656 -0.513 -1.857", "Si 0.311 -0.464 -0.117", "O -0.044 -0.398 1.664", "Si -0.022 -1.645 2.726", "O 0.909 -2.030 0.101", "Si 1.258 -3.239 -0.952", "Si -1.953 -0.184 -0.682", "O 1.382 0.842 0.065", "O -1.840 3.549 0.541", "O -1.104 1.899 2.574", "O 0.482 3.293 -0.997", "H 3.182 -0.155 -2.358", "H 1.629 1.464 -3.212", "H 1.698 -0.743 -4.154", "H -0.887 -2.779 2.307", "H -0.565 -1.127 4.013", "H 1.341 -2.168 3.002", "H 1.570 -4.439 -0.136", "H 0.107 -3.556 -1.834", "H 2.440 -2.937 -1.797", "H -2.908 -0.021 0.454", "H -2.163 0.993 -1.576", "H -2.438 -1.367 -1.458", "H 0.833 2.433 -0.682", "H -2.600 3.159 0.084", "H -1.631 2.920 1.278", "H -1.849 1.646 3.139", "H -0.729 1.039 2.241", "H -0.351 3.408 -0.487", "H 1.487 1.097 0.993"], "saddle 2": ["Si 0.419 3.327 0.950", "O 0.196 2.016 -0.027", "Si -0.448 0.509 0.063", "O 0.376 -0.204 -1.212", "Si 1.522 0.228 -2.297", "O -1.986 0.299 -0.478", "Si -2.636 -0.333 -1.861", "Si -2.154 1.525 2.295", "O 0.126 -0.537 1.232", "O 2.775 -1.337 0.891", "O -0.376 -3.272 0.449", "O 2.168 -3.449 -0.769", "H 1.351 4.209 0.204", "H -0.840 4.067 1.195", "H 1.043 2.952 2.239", "H 2.720 0.801 -1.635", "H 1.922 -0.993 -3.040", "H 0.994 1.225 -3.263", "H -2.126 0.374 -3.061", "H -2.336 -1.780 -1.978", "H -4.102 -0.142 -1.768", "H -1.974 2.279 3.606", "H -3.053 0.403 2.796", "H -3.214 2.406 1.661", "H -0.199 -0.311 2.119", "H 1.860 -1.040 1.096", "H 3.139 -1.637 1.738", "H 0.462 -3.417 -0.042", "H -0.278 -2.361 0.790", "H 2.471 -2.689 -0.214", "H 2.178 -3.114 -1.679"], "intermediate 2": ["Si 2.489 1.261 -2.143", "O 1.072 0.570 -1.631", "Si -0.108 0.705 -0.516", "O -0.918 2.085 -0.781", "Si -2.262 2.984 -0.457", "O -1.122 -0.544 -0.719", "Si -1.870 -1.858 -0.064", "Si -1.863 0.723 3.036", "O 0.585 0.692 0.958", "O 2.779 -0.915 1.311", "O 1.154 -2.283 -2.512", "O 1.910 -3.168 0.008", "H 2.804 0.689 -3.469", "H 2.320 2.730 -2.240", "H 3.569 0.942 -1.179", "H -2.120 3.649 0.859", "H -2.378 4.007 -1.521", "H -3.464 2.118 -0.457", "H -0.997 -2.497 0.949", "H -3.145 -1.444 0.565", "H -2.143 -2.812 -1.162", "H -3.198 1.099 2.405", "H -1.925 1.674 4.226", "H -2.326 -0.539 3.755", "H -0.118 0.701 1.728", "H 2.012 -0.298 1.223", "H 3.494 -0.491 0.812", "H 1.412 -2.617 -1.621", "H 0.988 -1.337 -2.362", "H 1.136 -3.463 0.511", "H 2.232 -2.364 0.490"], "saddle 3": ["Si 0.899 1.645 -2.927", "O 0.757 1.572 -1.287", "Si -0.132 1.069 -0.025", "O 0.185 2.061 1.224", "Si 0.447 2.172 2.847", "O -1.708 1.221 -0.411", "Si -3.200 0.525 -0.416", "Si -1.350 -1.423 2.814", "O 0.229 -0.471 0.331", "O 2.508 -2.188 -2.566", "O 2.826 -1.249 -0.003", "O -0.259 -2.000 -2.000", "H 1.978 0.729 -3.365", "H -0.379 1.256 -3.569", "H 1.248 3.034 -3.304", "H 1.461 1.180 3.273", "H -0.816 1.939 3.587", "H 0.939 3.542 3.124", "H -3.082 -0.949 -0.322", "H -3.873 0.894 -1.683", "H -3.988 1.035 0.730", "H -1.890 -2.840 2.854", "H -0.744 -1.340 4.202", "H -2.637 -0.657 3.054", "H -0.313 -0.871 1.257", "H 2.754 -1.456 -3.153", "H 2.705 -1.855 -1.655", "H 1.891 -0.990 0.191", "H 3.035 -1.941 0.642", "H 0.668 -2.109 -2.303", "H -0.160 -1.534 -1.143"], "the products' complex": ["Si -0.183 -1.882 3.210", "O 0.076 -0.524 2.321", "Si 0.147 -0.039 0.747", "O 1.645 0.593 0.538", "Si 3.005 0.521 -0.378", "O -0.885 1.235 0.623", "Si -2.489 1.589 0.610", "Si 0.326 3.309 -1.684", "O -0.188 -1.217 -0.260", "O 1.665 -3.116 -0.482", "O -2.629 -2.289 -0.071", "O -0.573 -0.715 -2.850", "H -1.514 -2.462 2.899", "H 0.861 -2.898 2.931", "H -0.134 -1.504 4.642", "H 3.470 1.903 -0.645", "H 4.061 -0.213 0.361", "H 2.743 -0.166 -1.666", "H -2.644 3.040 0.864", "H -3.192 0.825 1.671", "H -3.084 1.254 -0.706", "H 0.819 4.287 -2.688", "H -1.155 3.364 -1.654", "H 0.878 3.659 -0.356", "H -0.415 -0.877 -1.877", "H 0.965 -2.405 -0.414", "H 2.160 -2.897 -1.284", "H -2.733 -2.515 0.865", "H -1.710 -1.900 -0.131", "H 0.768 1.954 -2.085", "H -0.063 0.084 -3.048"]}, "run_times": ["search by a learned potential (OrbMol-v2) plus a model of solvation (31 atoms): 589 s on 32 vCPUs (AMD EPYC).", "convergence of saddles, with the descents to their ends, by B3LYP-D4 in C-PCM water, in PySCF, 4 runs (31 atoms): 1,054 to 1,624 s each on 16 vCPUs (Intel Xeon).", "relaxation of the lowest candidates by B3LYP-D4 in C-PCM water, in PySCF, 4 runs (31 atoms): 458 to 688 s each on 16 vCPUs (AMD EPYC, Intel Xeon).", "vibrations by B3LYP-D4 in C-PCM water, in PySCF, 8 runs (31 atoms): 616 to 1,252 s each on 32 vCPUs (AMD EPYC, Intel Xeon).", "def2-TZVPD single points in PySCF, in four functionals in SMD water, and in ωB97M-V also in C-PCM and a vacuum, 9 runs (31 atoms): 746 to 1,044 s each on 8 vCPUs (AMD EPYC, Intel Xeon).", "search by a learned potential (OrbMol-v2) plus a model of solvation, 3 runs (11 to 20 atoms): 213 to 298 s each on 16 vCPUs (AMD EPYC, Intel Xeon).", "relaxation of the lowest candidates by B3LYP-D4 in C-PCM water, in PySCF, 2 runs (18 to 20 atoms): 324 to 395 s each on 8 vCPUs (AMD EPYC).", "vibrations by B3LYP-D4 in C-PCM water, in PySCF, 2 runs (18 to 20 atoms): 315 to 345 s each on 16 vCPUs (AMD EPYC).", "relaxation of the lowest candidates by B3LYP-D4 in C-PCM water, in PySCF, 3 runs (3 to 11 atoms): 15 to 108 s each on 4 vCPUs (AMD EPYC).", "vibrations by B3LYP-D4 in C-PCM water, in PySCF, 3 runs (3 to 11 atoms): 7 to 101 s each on 4 vCPUs (AMD EPYC).", "search by a learned potential (OrbMol-v2) plus a model of solvation, 2 runs (3 to 5 atoms): 10 to 16 s each on 4 vCPUs (AMD EPYC).", "def2-TZVPD single points in PySCF, in four functionals in SMD water, and in ωB97M-V also in C-PCM and a vacuum, 5 runs (3 to 20 atoms): 18 to 338 s each on 4 vCPUs (AMD EPYC)."]}